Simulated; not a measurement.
{"formula": "Sc2IrCu", "space_group": "P4/mmm", "property": "Mössbauer parameters", "of": {"nucleus": "193Ir"}, "method": {"name": "r²SCAN", "program": "dft", "known_error": "These runs use's own PAW data, which differ from the ground state's."}, "notes": ["Spin–orbit coupling is left out, which can move the gradients at and beside Ir. In our tests it moved some heavy elements' by next to nothing, and Bi's in Bi₂Se₃ by over half."], "structure": {"cell": {"a": 4.587, "c": 3.179}, "sites": [["Sc", "2e", 0, 0.5, 0.5], ["Ir", "1a", 0, 0, 0], ["Cu", "1c", 0.5, 0.5, 0]], "relaxed_in": "r²SCAN", "starting_structure": "a calculated one from the Open Quantum Materials Database"}, "values": {"sites": {"Ir": {"isomer_shift_mm_per_s": 1.86, "quadrupole_splitting_mm_per_s": -0.96, "Vzz_1e21_V_per_m2": -6.22, "asymmetry": 0, "Vzz_axis": "along c"}}}, "ground_state": {"method": "r²SCAN", "program": "dft", "energy_above_hull_meV_per_atom": 22, "magnetic_order": "none"}, "notes_on_the_results": {"notes": ["The parameters are for atoms at rest. Velocities are for the γ ray of 73 keV. The splitting has the sign of eQVzz, for the ground level's tabulated quadrupole moment Q of +751 mb (Stone, IAEA, INDC(NDS)-0833, 2021).", "By Löwdin's projections in the DFT code, Ir's d orbitals hold 8.16 electrons, and dxy + dx²−y² − (dxz + dyz)/2 − dz² is +0.07, with z along the axis of Vzz. These counts move charge from anions to cations, so they compare only between sites with like neighbours, and to about 0.03 electron. A positive imbalance makes Vzz more positive, but uneven p orbitals, which aren't counted, often outweigh it.", "The isomer shift is against Ir metal, from the density at the nucleus by a straight line that is fitted to the measured shifts of 7 sites. So few sites make the known error itself unsure, and five of them are complex ions, which we calculated in salts of our own choice.", "The remaining notes are on the crystal's structure and ground state.", "The crystal lies 22 meV per atom above another structure of this formula, one from the Materials Project in space group Fm-3m."]}, "run_times": {"this_property": ["r²SCAN single point with electric field gradients (4 atoms, 14,450 k-points): 65 s on 4 vCPUs (Intel Xeon).", "r²SCAN single point with electric field gradients on a coarser k-mesh as a check (4 atoms, 5,746 k-points): 23 s on 4 vCPUs (Intel Xeon).", "r²SCAN single point (4 atoms, 3,000 k-points): 18 s on 4 vCPUs (AMD EPYC).", "Together these used 7.1 vCPU-minutes."]}}